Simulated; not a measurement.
{"formula": "SrMgAgSn2", "space_group": "I-4m2", "property": "Mössbauer parameters", "of": {"nucleus": "119Sn"}, "method": {"name": "r²SCAN", "program": "dft", "known_error": "In our tests its isomer shifts missed 27 measured ones by 0.12 mm/s on average, and its splittings were typically a quarter off, and too large for tin(II)."}, "notes": ["The parameters are for atoms at rest. Velocities are for the γ ray of 23.87 keV. The splitting has the sign of eQVzz, for the excited level's tabulated quadrupole moment Q of −132 mb (Stone, IAEA, INDC(NDS)-0833, 2021).", "The isomer shift is against CaSnO₃ or SnO₂, from the density at the nucleus by a straight line that is fitted to the measured shifts of 27 sites. How well it ranks similar crystals hasn't been tested.", "Spin–orbit coupling is left out, which can move the gradients at and beside Sn. In our tests it moved some heavy elements' by next to nothing, and Bi's in Bi₂Se₃ by over half."], "structure": {"cell": {"a": 4.648, "c": 12.288}, "sites": [["Sr", "2a", 0, 0, 0], ["Mg", "2c", 0, 0.5, 0.25], ["Ag", "2d", 0, 0.5, 0.75], ["Sn", "4e", 0, 0, 0.3848]], "relaxed_in": "r²SCAN", "starting_structure": "a calculated one from the Open Quantum Materials Database"}, "values": {"sites": {"Sn": {"isomer_shift_mm_per_s": 1.89, "quadrupole_splitting_mm_per_s": 0.97, "Vzz_1e21_V_per_m2": -10.7, "asymmetry": 0.8, "Vzz_axis": "at right angles to c"}}}, "ground_state": {"method": "r²SCAN", "program": "dft", "energy_above_hull_meV_per_atom": 0, "magnetic_order": "none"}, "notes_on_the_results": {"notes": ["By Löwdin's projections, Sn's valence shell holds 1.47 s and 3.44 p electrons, of which the p orbital along the axis of Vzz holds 1.29 electrons, and the two across it 1.08 each on average. These counts move charge from anions to cations, so they compare only between sites with like neighbours, and to about 0.03 electron. In our tests such counts followed large changes of a gradient, but not always those of about 10%. In a few test crystals an s electron was worth about +3.6 mm/s of shift, and a p electron −0.4."]}, "run_times": {"this_property": ["r²SCAN single point with electric field gradients, 2 runs (5 atoms): 17 s (1,600 k-points) and 30 s (3,087 k-points) on 4 vCPUs (AMD EPYC).", "r²SCAN single point (5 atoms, 800 k-points): 17 s on 4 vCPUs (AMD EPYC).", "Together these used 4.3 vCPU-minutes."]}}